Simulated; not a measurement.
{"formula": "MgGeTe2", "space_group": "R-3m", "property": "point defect", "of": {"defect": "Ge on Mg's site"}, "method": {"name": "r²SCAN+rVV10 supercell at one k-point, searched from several starting structures in PBEsol, corrected for its size, and set against HSE06's band edges", "program": "VASP 6.6.1, with our DFT code for the band edges and the permittivity, and pydefect 0.10.1 for the correction"}, "notes": ["Charges from +2 to 0 were calculated, in a supercell of 48 atoms whose images lie 11.1 Å apart. There, at one mean-value k-point, away from Γ, VASP relaxed ten defect structures with PBEsol, and then, with r²SCAN+rVV10, the best at each charge that the defect held. A relaxation stops, often at its first step in the second functional, once it is predicted to gain under 4 meV more in the first or 8 meV in the second, and that gain is counted. One that runs out of steps may have up to 50 meV left. The size correction (after Kumagai and Oba) uses a static permittivity of 61 to over 200 by axis.", "Only the nearest neighbours are listed, so longer bonds may be left out."], "caution": "Some of these results are doubtful; see the notes after them.", "values": {"host_band_gap_eV": 0.63, "stable_charges": [0], "further_charges_may_be_stable": true, "transition_levels": [], "formation_energy_with_fermi_level_at_valence_band_top_eV": {"0": -0.34}, "formation_energy_with_fermi_level_in_mid_gap_eV": -0.34, "growth_for_these_energies": {"favours_the_defect": "most", "chemical_potentials_from_elements_at_0_K_eV": {"Ge": 0.0, "Mg": -1.92}, "in_equilibrium_with": ["the phases into which the crystal would decompose, in its place", "solid GeTe from Alexandria", "solid MgTe from the Materials Project"]}}, "structure": {"cell": {"a": 4.226, "c": 20.531}, "sites": [["Mg", "3a", 0, 0, 0], ["Ge", "3b", 0, 0, 0.5], ["Te", "6c", 0, 0, 0.2508]], "relaxed_in": "r²SCAN+rVV10", "starting_structure": "a calculated one from the Alexandria database"}, "ground_state": {"method": "r²SCAN+rVV10", "program": "our DFT code", "energy_above_hull_meV_per_atom": 80, "magnetic_order": "none"}, "notes_on_the_results": {"notes": ["Its formation energy is below zero at every Fermi level, so either the crystal takes up this defect in bulk, or a competing phase that would limit it isn't listed.", "Aligned by the mean electrostatic potential, HSE06's valence-band top lies 0.19 eV below r²SCAN+rVV10's, and its conduction-band bottom 0.02 eV above r²SCAN+rVV10's, whose gap is 0.42 eV with the supercell's settings. These values leave out spin–orbit coupling, which narrows the ground state's gap by 0.07 eV. Unless it is said below, a deep level stays put while those edges move, so its depth changes by that edge's shift.", "The defect is neutral at every Fermi level, with no level in the gap.", "At a charge of 0, it has 6 Te at 2.93 to 2.97 Å, where Mg had 6 Te at 2.97 Å.", "These energies put the crystal 80 meV per atom above its competing phases of other formulas, so it is taken as level with them, which narrows the chemical potentials' range or fixes them.", "No run was made at a negative charge, since the search stops where PBEsol shows no level of the defect's own for more electrons, so such a state isn't ruled out.", "No growth is in equilibrium with so unstable a crystal. Its own atoms' chemical potentials are on average 0.08 eV higher than those that are used, and one element's may be many times that, which would shift the formation energies, but not the levels.", "The remaining notes are on the crystal's structure and ground state.", "In r²SCAN+rVV10, a gap as narrow as this crystal's is often half the real one, or less."], "on_the_method": {"known_error": "This sort of defect wasn't checked systematically, but donors' levels deeper than 0.1 eV were 0.4 eV from measured ones on average, and anion vacancies' 0.6 eV; formation energies were 0.5 eV off for Schottky and Frenkel pairs, nearly all in halides, and a like calculation of neutral oxygen vacancies was 0.8 eV off."}}, "run_times": {"this_property": ["Our DFT code, r²SCAN single point, 2 runs (4 atoms): 5 s (108 k-points) and 5 s (392 k-points) on 4 vCPUs (AMD EPYC).", "Our DFT code, r²SCAN single point with band energies, 5 runs (4 atoms): from 5 s (242 k-points, bands at 19 k-points) to 9 s (242 k-points, bands at 150 k-points) on 4 vCPUs, summing to 33 s.", "Our DFT code, HSE06 single point with band energies (4 atoms, 196 k-points, bands at 7 k-points): 70 s on 16 vCPUs (Intel Xeon).", "Our DFT code, r²SCAN DFPT Γ-point phonons, permittivity and Born charges with their ground state (4 atoms, 196 k-points, 784-point k-mesh for the density and further k-points of its own for the field's response): 92 s on 4 vCPUs (Intel Xeon).", "Our DFT code, r²SCAN DFPT Γ-point phonons with their ground state (4 atoms, 500 k-points): 17 s on 16 vCPUs (Intel Xeon).", "pydefect, finite-size charge corrections, 5 runs: 2 to 3 s each on 4 vCPUs (AMD EPYC), summing to 14 s.", "Its runs, timed or not, include those on the perfect crystal, and any on an element, but not those behind its hull of competing phases."]}}